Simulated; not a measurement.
{"formula": "MnV2O4", "space_group": "Fd-3m", "property": "the elastic constants, and the bulk, shear and Young's moduli", "method": {"name": "small strains, starting from the crystal as relaxed in SCAN", "program": "VASP 6.6.1", "run_in": "SCAN", "as_run": ["VASP strained the relaxed crystal, in SCAN."], "in_general": "The cell is strained slightly along each independent direction, its atoms are relaxed, and the elastic constants are read from the stresses, in the ground state's own method and magnetic order. The moduli are Hill's means for a dense polycrystal at 0 K. They say how a perfect crystal gives at first, and nothing of when it yields or breaks. Our DFT code, VASP or ABINIT gives the forces and stresses, and our own scripts fit the constants to them. Outside our DFT code they also relax the atoms, and they correct VASP's stress for its cutoff."}, "notes": ["VASP strained the relaxed crystal, in SCAN."], "values": {"bulk_modulus_in_GPa": null, "shear_modulus_in_GPa": null, "Young's_modulus_in_GPa": null}, "structure": {"origin_choice": 2, "cell": {"a": 8.462}, "sites": [["Mn", "8a", 0.125, 0.125, 0.125], ["V", "16d", 0.5, 0.5, 0.5], ["O", "32e", 0.2619, 0.2619, 0.2619]], "relaxed_in": "SCAN", "starting_structure": "a measured one from the Crystallography Open Database"}, "notes_on_the_results": {"notes": ["Stiffness: no result. A strained cell's calculation didn't finish."]}, "run_times": {"this_calculation": ["The learned potential PET-OMat, finite-difference Hessian to precondition DFT's relaxation, 4 runs (14 atoms): 9 to 11 s each on 4 vCPUs (Intel Xeon), summing to 40 s.", "VASP, SCAN relaxation in a fixed cell for the elastic constants, 2 runs (14 atoms, 10×10×10 k-mesh, spin-polarised, 4 steps): 2.4 to 4.0 h each on 32 vCPUs.", "VASP, SCAN relaxation in a fixed cell for the elastic constants, unfinished (14 atoms, 10×10×10 k-mesh, spin-polarised): 5.0 h on 32 vCPUs (AMD EPYC).", "Together these used 363 vCPU-hours."]}}